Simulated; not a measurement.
{"material": "amorphous SiO₂/largely crystalline HfO₂ with an oxide layer of 75% Ga and 25% Ge", "family": "dipole layers between amorphous silica and largely crystalline hafnia", "design": {"dopant": "Ge", "codopant": "Ga", "share": 75}, "added_cations_1e14_per_cm2": {"Ga": 5.44, "Ge": 1.81}, "method": "Learned potentials made this structure. NEP89 quenched the two films, and PET-MAD relaxed them, and then, with every mass set to 25 u, melted the middle of the stack at 5000 K, held it at 3200 K for 4.5 ps, cooled it to 1400 K in 9 ps and then to 100 K, and relaxed it. r²SCAN at 500 eV (PAW, Γ point, dipole correction) then relaxed it for up to 12 steps, towards 0.12 eV/Å. Atoms tagged 0 stayed where the potentials put them, and those tagged 2 moved as one body. The undoped stacks' and crystalline oxides' values were calculated beforehand in the DFT code, with the same PAW files. A threshold shift is the vacuum step of a blank, which is the same stack with a layer of HfO₂, less this stack's.", "check_against_measurements": "This method missed its check: for six elements, differences between mean shifts were 0.32 V off, where 0.25 was allowed and predicting no change gives 0.44. That supports a large change's direction, and not its size. The other quantities are unchecked. No measured shift was compared for Ga. No measured shift was compared for Ge.", "limits": "There is no silicon channel, gate metal or fixed charge, and the layer was put at the interface by hand. The potentials have no explicit long-range electrostatics. PET-MAD's energies favour large dipoles more than r²SCAN's do, so it probably exaggerates differences between layers. The slab's free faces can set its gap. The melt's height is fixed by an assumed volume for each oxide, which the added thickness mostly repeats.", "note": "This is one small glass. Its step scatters from glass to glass by 0.6 to 1.2 V, depending on the layer, so only the mean of many is a prediction. A state's shares are as the DFT code divides it among the atoms, and another division would give other shares.", "zero_of_the_shifts": "The blank only adds HfO₂ to HfO₂, which should shift nothing, yet its vacuum step lies 0.26 ± 0.05 V from that of the stack with no layer, for an unknown cause. So the zero of these shifts is unsure by about that much, and those from the blank were mostly more negative than the measured ones.", "threshold_shift_of_all_cells_V": {"mean": 0.175, "standard_error": 0.072, "cells": 128, "mean_from_the_stack_with_no_layer": 0.44}, "r2SCAN": {"vacuum_step_hafnia_less_silica_eV": -2.159, "slab_gap_eV": 4.217, "highest_filled_state_shares": {"Si": 0.03, "O": 0.96, "Hf": 0.0, "Ga": 0.01, "Ge": 0.0}, "lowest_empty_state_shares": {"Si": 0.0, "O": 0.39, "Hf": 0.61, "Ga": 0.0, "Ge": 0.0}, "threshold_shift_V": 0.375, "largest_force_left_eV_per_angstrom": 0.239, "dopants": {"Ga": {"effective_coordination_number": 4.27, "oxygen_bond_angstrom": 1.895, "share_of_its_oxygens_on_Si": 0.52, "share_of_its_oxygens_on_Hf": 0.38}, "Ge": {"effective_coordination_number": 3.96, "oxygen_bond_angstrom": 1.739, "share_of_its_oxygens_on_Si": 0.62, "share_of_its_oxygens_on_Hf": 0.12}}, "Si_O_Si_bridges": 39, "oxygens_on_one_Si": 18, "O_O_bonds": 0}, "structure_from_the_learned_potentials": {"cell_angstrom": [10.5, 10.5, 29.0], "elements": "Si Si Si O O Si O Si O O O O O Si O Si O Si O O O Si O O Si O O O O O Si Si Si O Si Si O Si O O O O Si O Si O O O O O Si Si O O O Si Si O O O Si O O Si O O O O O O O O O O Hf O Hf Hf Hf O O Hf O O O O O O Hf Hf O Hf Hf O O Hf Hf O O Hf Hf Hf O O O Hf O Hf O Hf Hf O O O O O Hf O O Hf O O O O O O O O O O Hf O O O O O Hf O O Hf O O O Hf O Ga O Ge Ga O O Ga Ga Ge O O O Ga O O Ga O O O O", "tags": "011111111000010101011101111100100011001111100111110000000001000010010111211122221121122112212122121221212111221211121122111121211211222121222221111111111111111111111", "positions_angstrom": [[6.223, 4.49, 6.794], [6.2, 4.501, 9.88], [8.261, 2.528, 10.972], [4.801, 4.772, 13.02], [5.651, 7.378, 11.853], [1.134, 5.603, 11.153], [0.994, 4.515, 9.98], [9.341, 6.321, 13.28], [0.041, 5.802, 12.314], [4.187, 0.811, 6.144], [7.568, 8.087, 6.246], [6.368, 3.982, 8.322], [7.666, 4.291, 6.046], [6.72, 7.597, 13.108], [9.73, 7.758, 7.727], [3.421, 1.148, 12.048], [4.166, 2.169, 8.338], [8.172, 4.188, 14.971], [9.373, 4.705, 7.981], [8.843, 2.766, 15.28], [0.289, 9.075, 11.638], [2.713, 2.078, 16.256], [4.89, 8.663, 6.599], [2.868, 8.486, 11.152], [6.602, 9.941, 15.107], [6.824, 5.995, 10.138], [8.216, 7.26, 12.532], [6.706, 9.149, 10.697], [3.679, 10.112, 8.437], [10.27, 10.38, 7.454], [7.282, 10.298, 9.684], [9.988, 9.17, 8.468], [6.169, 7.696, 7.054], [6.127, 0.39, 8.619], [6.389, 7.574, 10.31], [3.868, 4.303, 11.809], [9.416, 6.224, 5.697], [9.2, 7.764, 6.192], [9.381, 3.159, 10.011], [2.583, 5.342, 11.844], [4.092, 0.281, 13.236], [9.876, 7.15, 14.552], [1.343, 8.473, 10.548], [8.571, 9.499, 9.145], [10.389, 3.931, 8.993], [3.716, 7.153, 14.308], [7.823, 1.048, 10.498], [6.941, 3.464, 10.852], [1.035, 6.928, 10.277], [6.513, 3.829, 14.874], [9.216, 4.729, 6.351], [3.746, 9.859, 6.817], [6.428, 7.874, 8.678], [5.076, 3.48, 6.189], [2.205, 9.547, 6.277], [0.645, 10.102, 6.121], [0.906, 2.618, 6.452], [0.977, 9.071, 9.088], [0.717, 1.18, 5.649], [4.638, 4.514, 10.387], [3.995, 2.358, 6.718], [5.842, 6.102, 6.756], [2.51, 2.918, 6.326], [4.596, 0.791, 9.1], [4.276, 0.837, 10.671], [0.59, 2.769, 8.072], [10.373, 3.712, 5.775], [5.081, 9.975, 15.759], [10.183, 8.895, 5.426], [6.653, 9.091, 13.738], [3.444, 2.783, 12.114], [6.416, 6.592, 14.346], [9.916, 4.664, 21.752], [2.195, 1.02, 15.191], [8.186, 4.737, 18.155], [2.969, 4.143, 18.32], [1.167, 0.529, 22.045], [6.416, 8.437, 23.142], [2.912, 3.19, 23.144], [6.416, 9.911, 21.753], [9.8, 3.453, 17.86], [9.89, 2.103, 19.401], [6.416, 1.938, 21.559], [1.2, 0.76, 19.884], [2.837, 9.108, 16.479], [4.664, 1.894, 23.517], [1.166, 1.899, 23.517], [4.645, 0.887, 19.702], [6.402, 2.193, 19.405], [9.916, 3.192, 23.144], [2.917, 9.914, 21.758], [10.001, 7.344, 19.406], [6.413, 3.189, 23.144], [1.465, 6.212, 16.42], [1.166, 7.147, 23.518], [9.919, 8.441, 23.146], [4.558, 10.213, 17.846], [2.916, 1.941, 21.559], [7.669, 9.434, 16.211], [4.666, 0.527, 22.044], [4.664, 5.775, 22.037], [8.096, 10.068, 18.051], [6.419, 7.187, 21.555], [4.692, 6.284, 19.927], [8.162, 1.894, 23.515], [1.261, 9.967, 18.246], [8.348, 5.177, 16.193], [2.964, 2.424, 19.515], [8.167, 7.144, 23.511], [1.165, 5.78, 22.041], [6.574, 7.37, 19.49], [1.162, 4.341, 23.571], [8.04, 0.745, 19.842], [1.243, 6.044, 19.753], [6.534, 6.092, 18.019], [4.664, 4.335, 23.565], [1.043, 4.525, 17.783], [3.206, 9.266, 18.965], [9.922, 1.943, 21.56], [2.917, 8.439, 23.144], [2.709, 1.192, 17.763], [6.439, 3.529, 17.617], [8.746, 2.388, 12.471], [8.327, 8.521, 19.321], [8.164, 4.336, 23.566], [5.964, 9.009, 18.52], [9.918, 9.914, 21.757], [10.365, 8.518, 17.479], [4.425, 5.261, 16.019], [6.415, 4.661, 21.752], [2.829, 7.37, 19.512], [1.81, 0.814, 11.987], [4.667, 7.142, 23.511], [2.915, 7.19, 21.557], [9.927, 7.193, 21.558], [6.452, 0.978, 17.654], [8.165, 5.776, 22.04], [1.045, 8.587, 19.714], [2.913, 4.663, 21.756], [8.166, 0.525, 22.044], [4.668, 9.584, 23.569], [8.165, 9.586, 23.57], [1.168, 9.589, 23.574], [4.78, 4.969, 18.07], [4.826, 3.454, 19.654], [10.329, 7.082, 16.273], [1.088, 3.255, 19.556], [5.344, 5.242, 14.568], [3.045, 7.154, 16.063], [9.987, 0.138, 13.903], [1.958, 9.123, 13.802], [3.13, 7.967, 12.842], [8.775, 1.48, 14.003], [0.808, 10.189, 12.905], [4.32, 2.324, 16.18], [9.913, 0.551, 18.005], [8.106, 3.284, 19.662], [6.165, 2.307, 16.08], [9.883, 6.022, 17.88], [8.245, 6.04, 19.912], [3.298, 10.114, 14.83], [3.658, 6.778, 17.793], [1.658, 3.271, 16.352], [6.97, 1.028, 14.796], [8.598, 4.93, 13.624]]}, "structure_after_r2SCAN": {"cell_angstrom": [10.5, 10.5, 29.0], "elements": "Si Si Si O O Si O Si O O O O O Si O Si O Si O O O Si O O Si O O O O O Si Si Si O Si Si O Si O O O O Si O Si O O O O O Si Si O O O Si Si O O O Si O O Si O O O O O O O O O O Hf O Hf Hf Hf O O Hf O O O O O O Hf Hf O Hf Hf O O Hf Hf O O Hf Hf Hf O O O Hf O Hf O Hf Hf O O O O O Hf O O Hf O O O O O O O O O O Hf O O O O O Hf O O Hf O O O Hf O Ga O Ge Ga O O Ga Ga Ge O O O Ga O O Ga O O O O", "tags": "011111111000010101011101111100100011001111100111110000000001000010010111211122221121122112212122121221212111221211121122111121211211222121222221111111111111111111111", "positions_angstrom": [[6.223, 4.49, 6.794], [6.181, 4.492, 9.882], [8.312, 2.555, 10.968], [4.849, 5.011, 12.976], [5.661, 7.568, 11.929], [1.384, 5.679, 11.023], [0.984, 4.77, 9.765], [9.577, 6.508, 13.076], [0.176, 6.154, 11.957], [4.187, 0.811, 6.144], [7.568, 8.087, 6.246], [6.368, 3.982, 8.322], [7.666, 4.291, 6.046], [6.887, 7.691, 13.086], [9.73, 7.758, 7.727], [3.618, 1.126, 12.08], [4.166, 2.169, 8.338], [8.59, 4.293, 14.772], [9.373, 4.705, 7.981], [9.1, 2.821, 15.204], [0.549, 9.08, 11.587], [3.339, 2.284, 16.138], [4.89, 8.663, 6.599], [3.156, 8.995, 11.012], [6.893, 10.008, 15.101], [6.653, 6.034, 10.211], [8.324, 7.35, 12.391], [6.687, 9.211, 10.67], [3.679, 10.112, 8.437], [10.27, 10.38, 7.454], [7.301, 10.342, 9.658], [9.988, 9.17, 8.468], [6.169, 7.696, 7.054], [6.127, 0.39, 8.619], [6.358, 7.641, 10.3], [3.971, 4.197, 11.896], [9.416, 6.224, 5.697], [9.2, 7.764, 6.192], [9.499, 3.161, 10.082], [2.513, 4.903, 11.882], [4.337, -0.008, 13.069], [10.133, 7.331, 14.346], [1.666, 8.589, 10.487], [8.571, 9.499, 9.145], [10.389, 3.931, 8.993], [4.238, 7.971, 14.35], [7.857, 1.097, 10.456], [7.038, 3.542, 10.842], [1.906, 7.005, 10.311], [6.933, 3.905, 14.639], [9.216, 4.729, 6.351], [3.746, 9.859, 6.817], [6.428, 7.874, 8.678], [5.076, 3.48, 6.189], [2.205, 9.547, 6.277], [0.645, 10.102, 6.121], [0.906, 2.618, 6.452], [0.977, 9.071, 9.088], [0.717, 1.18, 5.649], [4.644, 4.364, 10.424], [3.995, 2.358, 6.718], [5.842, 6.102, 6.756], [2.51, 2.918, 6.326], [4.596, 0.791, 9.1], [4.386, 0.944, 10.661], [0.59, 2.769, 8.072], [10.373, 3.712, 5.775], [5.4, 10.094, 15.812], [10.183, 8.895, 5.426], [6.891, 9.164, 13.732], [3.905, 2.678, 12.444], [6.719, 6.61, 14.262], [10.508, 4.927, 21.554], [2.854, 1.251, 15.041], [8.743, 4.959, 17.946], [3.504, 4.514, 18.275], [1.759, 0.792, 21.847], [7.008, 8.701, 22.944], [3.504, 3.454, 22.946], [7.008, 10.174, 21.554], [10.388, 3.699, 17.661], [10.481, 2.335, 19.204], [7.007, 2.202, 21.361], [1.763, 1.01, 19.705], [2.832, 9.291, 16.439], [5.256, 2.158, 23.319], [1.758, 2.162, 23.319], [5.265, 1.171, 19.604], [7.033, 2.459, 19.238], [10.508, 3.456, 22.946], [3.509, 10.177, 21.56], [10.533, 7.564, 19.201], [7.005, 3.453, 22.946], [1.866, 6.482, 16.185], [1.758, 7.41, 23.32], [10.511, 8.705, 22.948], [5.19, 10.542, 17.865], [3.508, 2.205, 21.361], [8.042, 9.53, 16.125], [5.257, 0.791, 21.846], [5.255, 6.039, 21.839], [8.737, 10.207, 17.88], [7.011, 7.451, 21.357], [5.262, 6.555, 19.716], [8.754, 2.158, 23.317], [1.778, 10.213, 17.991], [8.814, 5.303, 15.968], [3.514, 2.731, 19.348], [8.759, 7.408, 23.313], [1.757, 6.044, 21.843], [7.136, 7.597, 19.304], [1.754, 4.605, 23.372], [8.674, 0.984, 19.657], [1.781, 6.294, 19.546], [7.089, 6.332, 17.815], [5.256, 4.599, 23.367], [1.603, 4.798, 17.596], [3.846, 9.5, 18.83], [10.514, 2.207, 21.362], [3.508, 8.703, 22.946], [3.26, 1.426, 17.644], [7.032, 3.761, 17.446], [8.775, 2.429, 12.469], [8.887, 8.761, 19.269], [8.756, 4.6, 23.368], [6.588, 9.299, 18.459], [10.51, 10.177, 21.559], [10.601, 8.803, 17.289], [4.826, 5.298, 15.874], [7.007, 4.924, 21.554], [3.406, 7.612, 19.289], [1.998, 0.951, 12.074], [5.259, 7.406, 23.313], [3.506, 7.454, 21.359], [10.518, 7.456, 21.36], [7.108, 1.213, 17.524], [8.756, 6.039, 21.842], [1.61, 8.794, 19.379], [3.504, 4.927, 21.557], [8.757, 0.789, 21.846], [5.26, 9.848, 23.371], [8.756, 9.849, 23.372], [1.76, 9.853, 23.376], [5.34, 5.198, 17.853], [5.418, 3.7, 19.432], [10.707, 7.364, 16.04], [1.644, 3.519, 19.385], [5.718, 5.214, 14.43], [3.405, 7.464, 15.911], [10.207, 0.169, 13.862], [2.172, 9.216, 13.758], [3.836, 8.634, 12.655], [9.007, 1.486, 13.937], [1.023, 10.19, 12.865], [4.946, 2.504, 16.209], [10.498, 0.818, 17.782], [8.712, 3.541, 19.487], [6.784, 2.453, 15.987], [10.379, 6.273, 17.649], [8.811, 6.266, 19.717], [3.545, 10.084, 14.843], [4.195, 7.048, 17.538], [2.326, 3.518, 16.241], [7.25, 1.069, 14.698], [9.036, 5.018, 13.426]]}, "run_times": ["melt and quench of 2 cells with the learned potential PET-MAD, 64 runs (165 atoms): 2,608 to 5,691 s each on 4 vCPUs (AMD EPYC, Intel Xeon).", "r²SCAN relaxation, 128 runs (165 atoms): 103 to 816 s each on 16 vCPUs (AMD EPYC, Intel Xeon).", "HSE06 single point, 4 runs (165 atoms): 396 to 759 s each on 16 vCPUs (AMD EPYC)."]}